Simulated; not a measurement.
{"material": "Sn(100) on Ti-ended Ti₂AlC(0001) (211 MAX structure)", "family": "metal films on ceramics with which they would react", "design": {"metal": "Sn(100)", "substrate": "Ti2AlC(0001):Ti"}, "interface": "Sn(100) on Ti-ended Ti₂AlC(0001) (211 MAX structure)", "metal_structure": "β-tin", "model": "A clean film on a clean face, at 0 K. It is strained to a common cell with at least six of its atoms to a layer, and never to a smaller one or a multiple of that, even where the two lattices match, so it usually meets the face at many different sites. The work of adhesion is the work to part them, or twice the metal's surface energy if that is less. The contact angle follows from it by the Young–Dupré equation.", "method": "r²SCAN+rVV10 with PAW at 450 eV, in the DFT code. The learned potential PET-MAD searched for the face's reconstruction and the film's placing, and DFT relaxed the lowest that it found, with the ceramic's lower half held and the film's outer layers rigid. There is no dipole correction. Each material's crystal and surface energy, and an insulator's band edges, were calculated once beforehand, and aren't among this design's timed runs.", "check_against_measurements": {"summary": "This method failed its check. On 45 pairs that would react, changes in the work of adhesion were 1.3 J/m² from those of liquid drops, mostly read at second hand, where 0.45 was allowed and predicting none gives 0.94. Under half of the large changes had the right sign. The drops' works were divided by 0.78, for temperature. A real drop lies on the products of its reaction, while this film lies on the unreacted crystal. The angle was not scored, and the height and any barrier are unchecked.", "properties": {}}, "warnings": ["This face's ending names its highest atoms, or an ionic crystal's highest cation, which needn't make up its whole outer plane."], "caution": "Some of these results are doubtful; see the notes after them.", "work_of_adhesion_J_per_m2": 1.19, "work_to_part_J_per_m2": 3.35, "work_to_part_before_sides_relax_J_per_m2": 3.58, "work_to_part_by_PET_MAD_J_per_m2": 3.0, "given_back_as_sides_relax_J_per_m2": {"film": 0.21, "ceramic": 0.02}, "contact_angle_degrees": 0, "metal_surface_energy_J_per_m2": 0.59, "ceramic_surface_energy_mean_of_both_faces_J_per_m2": 2.33, "first_layer_above_highest_ceramic_atom_angstrom": 2.33, "first_layer_to_nearest_ceramic_atom": {"Sn–Al": {"least_angstrom": 7.04, "mean_angstrom": 7.07, "film_atoms": 10, "film_atoms_near_the_least": 10, "near_means_within_angstrom": 0.35}, "Sn–Ti": {"least_angstrom": 2.75, "mean_angstrom": 2.8, "film_atoms": 10, "film_atoms_near_the_least": 10, "near_means_within_angstrom": 0.35}, "Sn–C": {"least_angstrom": 3.53, "mean_angstrom": 3.68, "film_atoms": 10, "film_atoms_near_the_least": 10, "near_means_within_angstrom": 0.35}}, "in_the_top_angstrom_of_a_cell_of_the_bare_face": "1 Ti", "area_angstrom2": 96.6, "film_principal_strains": [0.0395, 0.0044], "angle_as_laid_between_film_shortest_in_plane_bond_and_face_shortest_repeat_degrees": 14.6, "k_mesh": [4, 2, 1], "crystals": ["Ti₂AlC is indexed in P63/mmc, with a = 3.049 Å, c = 13.687 Å, as DFT relaxed it. It started from the Materials Project's entry mp-12990, which PET-MAD relaxed first."], "structure_relaxed_by_PET_MAD": {"cell_angstrom": [[-3.049, -5.282, 0.0], [13.722, -7.923, 0.0], [0.0, 0.0, 33.436]], "elements": ["Al", "Al", "Al", "Al", "Al", "Al", "Al", "Al", "Al", "Al", "Al", "Al", "Ti", "Ti", "Ti", "Ti", "Ti", "Ti", "Ti", "Ti", "Ti", "Ti", "Ti", "Ti", "C", "C", "C", "C", "C", "C", "C", "C", "C", "C", "C", "C", "Ti", "Ti", "Ti", "Ti", "Ti", "Ti", "Ti", "Ti", "Ti", "Ti", "Ti", "Ti", "Al", "Al", "Al", "Al", "Al", "Al", "Al", "Al", "Al", "Al", "Al", "Al", "Ti", "Ti", "Ti", "Ti", "Ti", "Ti", "Ti", "Ti", "Ti", "Ti", "Ti", "Ti", "C", "C", "C", "C", "C", "C", "C", "C", "C", "C", "C", "C", "Ti", "Ti", "Ti", "Ti", "Ti", "Ti", "Ti", "Ti", "Ti", "Ti", "Ti", "Ti", "Sn", "Sn", "Sn", "Sn", "Sn", "Sn", "Sn", "Sn", "Sn", "Sn", "Sn", "Sn", "Sn", "Sn", "Sn", "Sn", "Sn", "Sn", "Sn", "Sn", "Sn", "Sn", "Sn", "Sn", "Sn", "Sn", "Sn", "Sn", "Sn", "Sn", "Sn", "Sn", "Sn", "Sn", "Sn", "Sn", "Sn", "Sn", "Sn", "Sn"], "positions_angstrom": [[6.098, -8.803, 5.5], [7.623, -6.162, 5.5], [4.574, -6.162, 5.5], [1.524, -6.162, 5.5], [6.098, -3.521, 5.5], [3.049, -3.521, 5.5], [-0.0, -3.521, 5.5], [10.673, -11.444, 5.5], [1.524, -0.88, 5.5], [12.197, -8.803, 5.5], [9.148, -8.803, 5.5], [10.673, -6.162, 5.5], [7.623, -9.683, 7.73], [9.148, -7.042, 7.73], [6.098, -7.042, 7.73], [3.049, -7.042, 7.73], [7.623, -4.402, 7.73], [4.574, -4.402, 7.73], [1.524, -4.402, 7.73], [-1.525, -4.402, 7.73], [3.049, -1.761, 7.73], [-0.001, -1.761, 7.73], [10.672, -9.683, 7.73], [12.197, -7.042, 7.73], [9.148, -10.564, 8.892], [10.673, -7.923, 8.892], [7.623, -7.923, 8.892], [4.574, -7.923, 8.892], [9.148, -5.282, 8.892], [6.098, -5.282, 8.892], [3.049, -5.282, 8.892], [-0.0, -5.282, 8.892], [4.574, -2.641, 8.892], [1.524, -2.641, 8.892], [12.197, -10.564, 8.892], [13.722, -7.923, 8.892], [6.099, -8.803, 10.03], [7.624, -6.162, 10.03], [4.574, -6.162, 10.03], [1.525, -6.162, 10.03], [6.099, -3.521, 10.03], [3.049, -3.521, 10.03], [0.0, -3.521, 10.03], [10.673, -11.444, 10.03], [1.525, -0.88, 10.03], [12.198, -8.803, 10.03], [9.148, -8.803, 10.03], [10.673, -6.162, 10.03], [7.621, -9.682, 12.293], [9.144, -7.04, 12.295], [6.085, -7.038, 12.304], [3.039, -7.04, 12.32], [7.608, -4.398, 12.305], [4.564, -4.398, 12.319], [1.532, -4.405, 12.323], [-1.512, -4.405, 12.308], [3.057, -1.764, 12.322], [0.014, -1.766, 12.307], [10.676, -9.685, 12.294], [12.202, -7.041, 12.294], [6.097, -8.816, 14.56], [7.622, -6.174, 14.564], [4.564, -6.165, 14.595], [1.529, -6.169, 14.622], [3.033, -8.807, 14.598], [3.056, -3.527, 14.623], [0.008, -3.528, 14.591], [10.679, -11.447, 14.556], [-1.511, -6.163, 14.593], [12.205, -8.806, 14.556], [9.149, -8.808, 14.555], [7.625, -11.443, 14.557], [9.154, -10.564, 15.7], [10.676, -7.912, 15.678], [7.633, -7.95, 15.695], [4.582, -7.936, 15.734], [9.152, -5.298, 15.698], [6.099, -5.297, 15.746], [3.052, -5.295, 15.784], [-0.003, -5.272, 15.772], [4.573, -2.652, 15.798], [1.529, -2.636, 15.763], [12.192, -10.562, 15.72], [13.722, -7.927, 15.707], [7.62, -9.712, 16.878], [9.149, -7.058, 16.881], [6.133, -7.075, 16.835], [3.076, -7.075, 16.932], [7.632, -4.418, 16.836], [4.578, -4.437, 16.946], [1.524, -4.386, 16.924], [-1.566, -4.384, 16.891], [3.055, -1.736, 16.918], [-0.01, -1.771, 16.861], [10.67, -9.646, 16.825], [12.211, -7.04, 16.846], [7.895, -13.182, 19.285], [11.446, -13.795, 19.336], [13.643, -16.49, 19.344], [16.875, -16.989, 19.287], [19.601, -18.53, 19.274], [10.061, -10.938, 19.225], [13.454, -11.388, 19.246], [15.331, -13.961, 19.286], [18.54, -14.435, 19.27], [21.292, -15.998, 19.279], [8.452, -8.914, 22.077], [11.067, -10.648, 22.052], [13.916, -12.004, 22.101], [16.534, -13.745, 22.034], [19.445, -15.149, 22.039], [7.33, -11.836, 22.032], [9.968, -13.509, 22.12], [12.801, -14.915, 22.048], [15.494, -16.626, 22.064], [18.363, -18.047, 22.026], [8.137, -12.327, 25.003], [10.882, -13.912, 25.003], [13.626, -15.496, 25.003], [16.371, -17.081, 25.003], [19.115, -18.665, 25.003], [10.348, -10.082, 25.003], [13.092, -11.667, 25.003], [15.837, -13.252, 25.003], [18.582, -14.836, 25.003], [21.326, -16.421, 25.003], [8.29, -8.894, 27.936], [11.034, -10.479, 27.936], [13.779, -12.063, 27.936], [16.523, -13.648, 27.936], [19.268, -15.232, 27.936], [7.451, -11.931, 27.936], [10.196, -13.516, 27.936], [12.94, -15.1, 27.936], [15.684, -16.685, 27.936], [18.429, -18.269, 27.936]]}, "structure_relaxed_by_DFT": {"cell_angstrom": [[-3.049, -5.282, 0.0], [13.722, -7.923, 0.0], [0.0, 0.0, 33.436]], "elements": ["Al", "Al", "Al", "Al", "Al", "Al", "Al", "Al", "Al", "Al", "Al", "Al", "Ti", "Ti", "Ti", "Ti", "Ti", "Ti", "Ti", "Ti", "Ti", "Ti", "Ti", "Ti", "C", "C", "C", "C", "C", "C", "C", "C", "C", "C", "C", "C", "Ti", "Ti", "Ti", "Ti", "Ti", "Ti", "Ti", "Ti", "Ti", "Ti", "Ti", "Ti", "Al", "Al", "Al", "Al", "Al", "Al", "Al", "Al", "Al", "Al", "Al", "Al", "Ti", "Ti", "Ti", "Ti", "Ti", "Ti", "Ti", "Ti", "Ti", "Ti", "Ti", "Ti", "C", "C", "C", "C", "C", "C", "C", "C", "C", "C", "C", "C", "Ti", "Ti", "Ti", "Ti", "Ti", "Ti", "Ti", "Ti", "Ti", "Ti", "Ti", "Ti", "Sn", "Sn", "Sn", "Sn", "Sn", "Sn", "Sn", "Sn", "Sn", "Sn", "Sn", "Sn", "Sn", "Sn", "Sn", "Sn", "Sn", "Sn", "Sn", "Sn", "Sn", "Sn", "Sn", "Sn", "Sn", "Sn", "Sn", "Sn", "Sn", "Sn", "Sn", "Sn", "Sn", "Sn", "Sn", "Sn", "Sn", "Sn", "Sn", "Sn"], "positions_angstrom": [[6.098, -8.803, 5.5], [7.623, -6.162, 5.5], [4.574, -6.162, 5.5], [1.524, -6.162, 5.5], [6.098, -3.521, 5.5], [3.049, -3.521, 5.5], [-0.0, -3.521, 5.5], [10.673, -11.444, 5.5], [1.524, -0.88, 5.5], [12.197, -8.803, 5.5], [9.148, -8.803, 5.5], [10.673, -6.162, 5.5], [7.623, -9.683, 7.73], [9.148, -7.042, 7.73], [6.098, -7.042, 7.73], [3.049, -7.042, 7.73], [7.623, -4.402, 7.73], [4.574, -4.402, 7.73], [1.524, -4.402, 7.73], [-1.525, -4.402, 7.73], [3.049, -1.761, 7.73], [-0.001, -1.761, 7.73], [10.672, -9.683, 7.73], [12.197, -7.042, 7.73], [9.148, -10.564, 8.892], [10.673, -7.923, 8.892], [7.623, -7.923, 8.892], [4.574, -7.923, 8.892], [9.148, -5.282, 8.892], [6.098, -5.282, 8.892], [3.049, -5.282, 8.892], [-0.0, -5.282, 8.892], [4.574, -2.641, 8.892], [1.524, -2.641, 8.892], [12.197, -10.564, 8.892], [13.722, -7.923, 8.892], [6.099, -8.803, 10.03], [7.624, -6.162, 10.03], [4.574, -6.162, 10.03], [1.525, -6.162, 10.03], [6.099, -3.521, 10.03], [3.049, -3.521, 10.03], [0.0, -3.521, 10.03], [10.673, -11.444, 10.03], [1.525, -0.88, 10.03], [12.198, -8.803, 10.03], [9.148, -8.803, 10.03], [10.673, -6.162, 10.03], [7.621, -9.667, 12.297], [9.143, -7.023, 12.3], [6.087, -7.028, 12.307], [3.043, -7.028, 12.318], [7.606, -4.388, 12.309], [4.571, -4.387, 12.317], [1.527, -4.394, 12.318], [-1.519, -4.385, 12.303], [3.059, -1.757, 12.316], [0.009, -1.749, 12.302], [10.671, -9.673, 12.294], [12.195, -7.026, 12.295], [6.096, -8.786, 14.566], [7.619, -6.144, 14.569], [4.567, -6.136, 14.592], [1.526, -6.142, 14.604], [3.035, -8.779, 14.594], [3.055, -3.502, 14.604], [0.003, -3.495, 14.572], [10.674, -11.416, 14.551], [-1.515, -6.131, 14.571], [12.197, -8.777, 14.547], [9.148, -8.782, 14.554], [7.626, -11.415, 14.557], [9.158, -10.535, 15.72], [10.677, -7.877, 15.684], [7.636, -7.925, 15.702], [4.585, -7.895, 15.73], [9.143, -5.269, 15.705], [6.094, -5.259, 15.753], [3.038, -5.267, 15.763], [-0.008, -5.231, 15.745], [4.566, -2.622, 15.78], [1.531, -2.602, 15.734], [12.184, -10.531, 15.715], [13.72, -7.901, 15.687], [7.616, -9.699, 16.85], [9.146, -7.029, 16.844], [6.141, -7.032, 16.84], [3.065, -7.041, 16.889], [7.623, -4.364, 16.841], [4.549, -4.403, 16.903], [1.514, -4.352, 16.878], [-1.569, -4.357, 16.847], [3.047, -1.692, 16.871], [-0.007, -1.746, 16.822], [10.676, -9.608, 16.824], [12.229, -7.021, 16.836], [7.816, -12.952, 19.204], [11.188, -13.688, 19.233], [13.566, -16.312, 19.262], [16.681, -17.036, 19.243], [19.398, -18.608, 19.222], [10.11, -10.823, 19.222], [13.43, -11.416, 19.198], [15.462, -13.859, 19.249], [18.512, -14.62, 19.256], [21.302, -16.148, 19.22], [8.388, -9.052, 21.997], [11.076, -10.719, 22.008], [13.812, -12.239, 22.004], [16.558, -13.784, 22.02], [19.354, -15.374, 22.028], [7.393, -12.052, 21.997], [10.098, -13.626, 22.044], [12.818, -15.246, 22.027], [15.647, -16.72, 22.033], [18.402, -18.349, 22.01], [8.154, -12.431, 24.93], [10.899, -14.016, 24.93], [13.643, -15.6, 24.93], [16.388, -17.184, 24.93], [19.132, -18.769, 24.93], [10.365, -10.186, 24.93], [13.11, -11.771, 24.93], [15.854, -13.355, 24.93], [18.599, -14.94, 24.93], [21.343, -16.524, 24.93], [8.307, -8.998, 27.863], [11.051, -10.582, 27.863], [13.796, -12.167, 27.863], [16.54, -13.751, 27.863], [19.285, -15.336, 27.863], [7.468, -12.035, 27.863], [10.213, -13.619, 27.863], [12.957, -15.204, 27.863], [15.702, -16.788, 27.863], [18.446, -18.373, 27.863]]}, "work_of_adhesion_is_capped": "The calculated work to part is larger than the metal's own work of cohesion, so the work of adhesion is the latter. The work to part is the interface's, and a margin of under about 0.1 J/m² doesn't settle which would break first.", "notes_on_the_results": {"warnings": ["The first layer's atoms have moved sideways against one another by 0.5 Å in rms, so that layer has turned or rearranged under the rest of the film, and the results are for that structure. In PET-MAD this placing takes 3.00 J/m² to part, against a median of 3.00 for all 16.", "By PET-MAD's energies of known phases, these two would react, by 0.06 eV an atom. This is their contact before any new phase has grown."]}, "run_times": ["search of a film's placings with PET-MAD (136 atoms): 51 s on 16 vCPUs (AMD EPYC).", "r²SCAN+rVV10 relaxation of a slab, 5 runs (40 to 136 atoms): 66 to 672 s each on 16 vCPUs (Intel Xeon)."]}